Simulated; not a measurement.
{"formula": "CsAgO", "space_group": "I4/mmm", "property": "self-trapping of a carrier as a small polaron", "of": {"carrier": "electron"}, "method": {"name": "r²SCAN+rVV10 supercell at one k-point, searched from several distortions in PBEsol, with the carrier's self-interaction avoided by taking its energy from an orbital of the distorted, neutral cell and its forces from a run with a twentieth of it", "program": "VASP 6.6.1, with our DFT code for the permittivities", "known_error": "In 34 cases in oxides and halides, of which only three were free holes, it agreed with measurement on whether a carrier traps itself."}, "notes": ["A starting distortion around a single atom was calculated for Ag and Cs, and for no other element.", "The remaining notes are on the crystal's structure and ground state.", "A measured crystal that otherwise matches it is reported with a distortion to a lower symmetry, which the calculated one lacks.", "r²SCAN+rVV10 puts Cu's and Ag's filled d levels too high, so such a compound's gap is typically 0.8 to 1.5 eV too narrow, and can close."], "caution": "The crystal's structure or ground state is in some doubt; see the notes after the results.", "structure": {"cell": {"a": 10.131, "c": 6.129}, "sites": [["Cs", "8i", 0.3036, 0, 0], ["Ag", "8h", 0.3572, 0.3572, 0], ["O", "8j", 0.2144, 0.5, 0]], "relaxed_in": "r²SCAN+rVV10", "starting_structure": "a measured one from the Crystallography Open Database"}, "values": {"trapping_energy_eV": 0.0}, "ground_state": {"method": "r²SCAN+rVV10", "program": "our DFT code", "energy_above_hull_meV_per_atom": 0, "magnetic_order": "none"}, "notes_on_the_results": {"notes": ["The supercell has 48 atoms, and its images lie 11.8 Å apart. In that cell, at one mean-value k-point, away from Γ, VASP relaxed three starting distortions with PBEsol, in which none bound the electron, and then the likeliest of them with r²SCAN+rVV10. In r²SCAN+rVV10, at that k-point, the undistorted cell's lowest empty orbital is 56% on Ag, 26% on O and 18% on Cs, counting only what lies within spheres about the atoms, which would miss much of it if it is s-like.", "No self-trapped electron was found. From the likeliest starting structure it spread too far to count as localised in both functionals, even when the forces that it exerts on the atoms were artificially increased. So the trapping energy is given as 0. A large polaron, wider than the cell, isn't ruled out.", "The remaining notes are on the crystal's structure and ground state.", "The crystal's relaxation began in space group I4/m with 12 atoms in the primitive cell, and ended within 0.03 Å of the higher symmetry of space group I4/mmm.", "Learned potentials relaxed some other structures of this formula and put them higher, and DFT didn't calculate them, so one may still be lower."]}, "run_times": {"this_property": ["Our DFT code, r²SCAN single point, 2 runs (12 atoms): 8 s (32 k-points) and 17 s (160 k-points) on 4 vCPUs (AMD EPYC).", "Our DFT code, r²SCAN single point with band energies, 2 runs (12 atoms, 32 k-points): 7 s (bands at 3 k-points) and 16 s (bands at 34 k-points) on 4 vCPUs (AMD EPYC).", "Our DFT code, r²SCAN DFPT Γ-point phonons, permittivity and Born charges with their ground state (12 atoms, 45 k-points, further k-points of its own for the field's response): 34 s on 16 vCPUs (AMD EPYC)."]}}